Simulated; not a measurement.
{"formula": "AlTiN2", "space_group": "P4/mmm", "property": "core-level shift in X-ray photoemission", "of": {"line": "N 1s", "reference": "TiN, in space group 225"}, "method": {"name": "r²SCAN without spin–orbit coupling, with a core electron lifted to the Fermi level on one atom in a supercell of 64 atoms, and the valence electrons relaxed (ΔSCF). Our own script subtracts the reference crystal's result", "program": "VASP 6.6.1", "known_error": "In our tests on 43 lines of metals it missed the measured shifts by 0.3 eV on average, and Pd's and Pt's in intermetallics were about 0.6 too high."}, "notes": ["The sites of N are numbered as the structure lists them, and a value without a site is the mean over its atoms.", "A positive shift is a higher binding energy than the reference's. The initial-state part is from the level's depth in the ground state, and the screening part is positive where the hole is screened less well than in the reference. Satellites, vibrations and surfaces are left out.", "The level's depth is from the crystal's own cell, and the screening part from two runs of the supercell with the same settings, with the hole and without. There the hole's atom is a species of its own, and the others may have softer PAW files.", "The reference was calculated at its measured structure."], "caution": "The crystal's structure or ground state is in some doubt; see the notes after the results.", "structure": {"cell": {"a": 2.927, "c": 4.204}, "sites": [["Al", "1a", 0, 0, 0], ["Ti", "1d", 0.5, 0.5, 0.5], ["N", "1b", 0, 0, 0.5], ["N", "1c", 0.5, 0.5, 0]], "relaxed_in": "r²SCAN", "starting_structure": "an ordered model of a disordered alloy, made by putting other elements into a structure from the Materials Project or the Crystallography Open Database and relaxing it with the learned potential PET-OMat"}, "values": {"binding_energy_from_the_fermi_level_eV": 397.71, "binding_energy_shift_eV": 0.54, "initial_state_part_eV": 0.12, "screening_part_eV": 0.42, "binding_energy_from_the_fermi_level_by_site_eV": {"N1": 397.5, "N2": 397.91}, "binding_energy_shift_by_site_eV": {"N1": 0.33, "N2": 0.74}, "initial_state_part_by_site_eV": {"N1": 0.08, "N2": 0.16}, "screening_part_by_site_eV": {"N1": 0.26, "N2": 0.58}, "counted_from": "the Fermi level", "reference_counted_from": "the Fermi level"}, "ground_state": {"method": "r²SCAN", "program": "our DFT code", "energy_above_hull_meV_per_atom": 267, "magnetic_order": "none"}, "notes_on_the_results": {"notes": ["The remaining notes are on the crystal's structure and ground state.", "Another structure of this formula, one from the Materials Project in space group R-3m, lies 50 meV per atom below the crystal."]}, "run_times": {"this_property": ["VASP, r²SCAN ground state with its core levels, 2 runs: 46 s (2 atoms, 22×22×22 k-mesh) and 71 s (4 atoms, 5,632 k-points) on 16 vCPUs.", "VASP, r²SCAN ΔSCF core-level binding energy from a ground state and a core-hole run, 3 runs: from 5.3 min (64 atoms, 45 k-points) to 6.1 min (54 atoms, 4×4×4 k-mesh) on 16 vCPUs, summing to 17 min.", "Together these used 5.1 vCPU-hours.", "Its runs, timed or not, include those on its reference."]}}